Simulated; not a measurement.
{"material": "AuCu₃ on α-Ga₂O₃(11-20)", "family": "contacts to zinc oxide and gallium oxide", "design": {"semiconductor": "alpha-Ga2O3", "face": "(11-20)", "contact": "AuCu3"}, "name": "AuCu₃ on α-Ga₂O₃(11-20)", "semiconductor": "alpha-Ga2O3", "semiconductor_face": "(11-20)", "contact": "AuCu3", "contact_structure": "relaxed from COD 9013496", "contact_space_group": "Pm-3m", "spin": "none, so any magnetic order is left out", "terminating_element": null, "segregated_element": null, "method": "Periodic cells of alternating semiconductor and contact, each with two interfaces and its own orientation of the contact, which takes the strain. The learned potential PET-MAD chose each cell's endings and arrangement. Our DFT code then relaxed all but the semiconductor's middle in r²SCAN (PAW, 480 eV). A barrier joins r²SCAN's Fermi level to the bulk's HSE06 band edges through the electrostatic potential in that middle, with spin–orbit coupling in the valence edge. It and the interface energy are means of the cell's two interfaces. The interface energy is against the bulk semiconductor and the strained contact, whose strain energy is the learned potential's, at the chemical potentials given, which are in the middle of any range that is left free, and against the pure element for any added atoms. That with no reservoir has each cell at the potentials that favour it least, of those that the two crystals allow. A relaxation has settled once its forces are under 0.12 eV/Å and the next step promises under 0.03 eV, or once they are under 0.35 eV/Å and two steps have gained under 0.03 eV.", "check_against_measurements": {"summary": "This method failed its comparison with measurements on such contacts. Against published electron barriers of 28 contacts on ZnO and β-Ga₂O₃, it was 0.57 eV off (root mean square), and 0.28 eV too low on average. The difference between two contacts was 0.75 eV off, which is worse than the 0.25 eV of predicting none, as it makes barriers vary with the metal far more than measured ones do. Compounds and interface energies are unchecked. That comparison came before the search was made to favour stoichiometric faces, and a rerun of most of its cases was still worse than predicting none. The calculated gaps of ZnO and β-Ga₂O₃ are only 2.50 and 4.19 eV, against a measured 3.35 (as quoted in Allen's thesis, University of Canterbury, 2008) and 4.88 (as quoted by Mock et al., Physical Review B 96, 245205, 2017), so hole barriers are probably too low. So these values are this method's, and aren't known to be a real contact's.", "properties": {}}, "notes": ["with one cell, the barrier is that of the arrangement found, and another search could give a different one", "every interface is clean and at 0 K; the search lets the outer 3 to 4 Å of each crystal mix, which for a reactive metal can take up most or all of the contact, as that may be only 11 Å thick", "the search is short and can miss the lowest arrangement, and the barriers have no image lowering or band bending", "the k-mesh is shifted to leave out the zone's centre, so states at a band's very edge aren't sampled; a negative barrier means that the Fermi level lies in the band, and its size is rough", "VASP supplied the band edges' small steps from the k-mesh to the true extrema, and the spin–orbit shift", "in choosing the cells, any more or less O than a stoichiometric face has was priced at whichever end of the semiconductor's range of chemical potentials favours it least"], "electron_barrier_eV": 1.48, "hole_barrier_eV": 3.15, "hse06_band_gap_eV": 4.62, "interface_energy_J_per_m2": 2.02, "interface_energy_with_no_reservoir_J_per_m2": 2.03, "values_are": "means over the cells", "cells_without_a_result": 0, "barrier_standard_error_eV": 1.1, "barrier_standard_error_is": "from the difference between a cell's two interfaces", "chemical_potentials_against_the_elements_eV": {"Ga": -2.59, "O": -1.72, "Au": -0.08, "Cu": -0.03}, "cells": [{"contact_face": "(110)", "contact_strains_percent": [3.9, -5.6], "area_angstrom2": 38.7, "formula": "Au10Cu29Ga38O57", "electron_barrier_eV": 1.48, "hole_barrier_eV": 3.15, "interface_energy_J_per_m2": 2.02, "rough_electron_barriers_at_the_semiconductors_upper_and_lower_faces_from_the_field_in_its_middle_eV": [2.58, 0.38], "k_mesh": [6, 4, 1], "largest_force_eV_per_angstrom": 0.03, "relaxation_settled": true, "thickest_mixed_layer_angstrom": 0.0, "contact_atoms": 39, "contact_atoms_over_3.6_angstrom_from_the_semiconductors": 25, "structure_from_the_learned_potential": {"lattice_angstrom": [[5.325, 0.0, 0.0], [0.659, 7.264, 0.0], [-0.806, -1.419, 38.085]], "species": ["Cu", "Cu", "Au", "Au", "Cu", "Cu", "Cu", "Cu", "Au", "Cu", "Cu", "Au", "O", "O", "O", "Ga", "Ga", "Ga", "Ga", "O", "O", "O", "O", "O", "O", "Ga", "Ga", "Ga", "Ga", "O", "O", "O", "O", "O", "O", "Ga", "Ga", "Ga", "Ga", "O", "O", "O", "O", "O", "O", "Ga", "Ga", "Ga", "Ga", "O", "O", "O", "O", "O", "O", "Ga", "Ga", "Ga", "Ga", "O", "O", "O", "O", "O", "O", "Ga", "Ga", "Ga", "Ga", "O", "O", "O", "O", "O", "O", "Ga", "Ga", "Ga", "Ga", "O", "O", "O", "O", "O", "O", "Ga", "Ga", "Ga", "Ga", "O", "O", "O", "O", "O", "O", "Ga", "Ga", "Ga", "Ga", "O", "O", "O", "O", "O", "O", "Ga", "Ga", "Cu", "Cu", "Cu", "Au", "Cu", "Cu", "Au", "Cu", "Cu", "Cu", "Cu", "Cu", "Cu", "Au", "Au", "Cu", "Cu", "Cu", "Cu", "Cu", "Cu", "Au", "Au", "Cu", "Cu", "Cu", "Cu"], "cartesian_positions_angstrom": [[0.455, 4.113, -16.683], [0.121, 0.386, -16.678], [2.783, 0.453, -16.658], [3.119, 4.083, -16.661], [1.533, 2.268, -15.41], [4.323, 2.208, -15.398], [4.655, 5.95, -15.363], [1.959, 5.884, -15.302], [5.592, 4.037, -14.048], [2.952, 3.854, -14.057], [2.946, 0.547, -14.012], [0.303, 0.509, -13.912], [2.51, 3.312, -12.234], [5.699, 5.438, -12.208], [3.337, 0.703, -12.031], [1.395, 0.844, -11.666], [1.777, 4.697, -11.222], [4.375, 6.238, -11.154], [3.886, 2.568, -11.136], [2.422, 6.47, -10.64], [0.272, 1.915, -10.569], [3.913, 4.393, -10.424], [2.901, 1.824, -9.686], [5.168, 6.627, -9.501], [1.212, 4.333, -9.477], [1.404, 2.546, -8.784], [1.7, 6.21, -8.755], [4.634, 4.65, -8.695], [4.289, 1.05, -8.652], [0.899, 0.727, -8.051], [4.826, 2.876, -7.999], [3.162, 5.468, -7.784], [5.81, 5.45, -7.245], [2.142, 2.919, -7.027], [3.53, 0.7, -6.974], [1.952, 4.676, -6.242], [1.636, 1.06, -6.239], [4.34, 6.205, -6.217], [4.017, 2.586, -6.219], [3.867, 4.355, -5.504], [2.43, 6.548, -5.507], [5.493, 1.816, -5.281], [2.828, 1.821, -4.736], [1.197, 4.34, -4.519], [5.11, 6.551, -4.508], [1.357, 2.582, -3.738], [4.298, 1.05, -3.738], [4.627, 4.682, -3.738], [1.687, 6.214, -3.738], [0.873, 0.713, -2.982], [4.781, 2.919, -2.982], [3.157, 5.448, -2.76], [5.819, 5.448, -2.225], [3.536, 0.713, -2.003], [2.119, 2.919, -2.003], [4.349, 6.214, -1.246], [1.965, 4.682, -1.246], [1.635, 1.05, -1.246], [4.019, 2.582, -1.246], [3.865, 4.345, -0.489], [2.449, 6.551, -0.489], [5.49, 1.816, -0.267], [2.827, 1.816, 0.267], [1.203, 4.345, 0.489], [5.111, 6.551, 0.489], [1.357, 2.582, 1.246], [4.298, 1.05, 1.246], [4.627, 4.682, 1.246], [1.687, 6.214, 1.246], [0.873, 0.713, 2.003], [4.781, 2.919, 2.003], [3.157, 5.448, 2.225], [0.494, 5.448, 2.76], [3.536, 0.713, 2.982], [2.119, 2.919, 2.982], [4.349, 6.214, 3.738], [1.965, 4.682, 3.738], [1.635, 1.05, 3.738], [4.019, 2.582, 3.738], [3.86, 4.346, 4.5], [2.443, 6.549, 4.486], [5.489, 1.821, 4.713], [2.826, 1.812, 5.25], [1.189, 4.353, 5.471], [5.1, 6.558, 5.48], [1.338, 2.582, 6.206], [1.663, 6.223, 6.212], [4.278, 1.056, 6.266], [4.613, 4.676, 6.25], [0.867, 0.713, 6.966], [4.773, 2.91, 7.013], [3.144, 5.469, 7.198], [5.81, 5.448, 7.757], [2.131, 2.896, 7.929], [3.554, 0.699, 8.025], [2.017, 4.662, 8.632], [1.66, 1.071, 8.667], [4.052, 2.572, 8.81], [4.363, 6.181, 8.804], [2.415, 6.604, 9.456], [3.823, 4.354, 9.486], [0.222, 1.833, 9.697], [2.802, 1.888, 10.278], [1.245, 4.436, 10.395], [4.987, 6.566, 10.588], [1.258, 2.711, 10.969], [1.466, 6.2, 11.008], [4.181, 4.737, 11.438], [3.724, 0.864, 11.657], [1.438, 0.793, 12.624], [5.123, 2.754, 13.131], [2.703, 5.841, 13.173], [2.538, 2.962, 13.188], [5.359, 6.288, 13.325], [3.348, 0.879, 14.431], [1.155, 4.457, 14.683], [3.92, 4.43, 14.687], [0.591, 0.863, 14.84], [4.965, 2.693, 16.052], [5.277, 6.278, 15.997], [2.317, 2.628, 15.971], [2.644, 6.301, 15.949], [0.827, 0.836, 17.376], [3.484, 0.835, 17.321], [1.158, 4.468, 17.341], [3.784, 4.483, 17.347], [2.312, 2.65, 18.702], [2.638, 6.293, 18.704], [4.97, 2.662, 18.718], [5.3, 6.283, 18.69], [3.472, 0.841, 20.035], [0.813, 0.834, 20.044], [3.787, 4.48, 20.033], [1.159, 4.472, 20.037]]}, "structure_relaxed_in_r2scan": {"lattice_angstrom": [[5.325, 0.0, 0.0], [0.659, 7.264, 0.0], [-0.87, -1.48, 38.088]], "species": ["Cu", "Cu", "Au", "Au", "Cu", "Cu", "Cu", "Cu", "Au", "Cu", "Cu", "Au", "O", "O", "O", "Ga", "Ga", "Ga", "Ga", "O", "O", "O", "O", "O", "O", "Ga", "Ga", "Ga", "Ga", "O", "O", "O", "O", "O", "O", "Ga", "Ga", "Ga", "Ga", "O", "O", "O", "O", "O", "O", "Ga", "Ga", "Ga", "Ga", "O", "O", "O", "O", "O", "O", "Ga", "Ga", "Ga", "Ga", "O", "O", "O", "O", "O", "O", "Ga", "Ga", "Ga", "Ga", "O", "O", "O", "O", "O", "O", "Ga", "Ga", "Ga", "Ga", "O", "O", "O", "O", "O", "O", "Ga", "Ga", "Ga", "Ga", "O", "O", "O", "O", "O", "O", "Ga", "Ga", "Ga", "Ga", "O", "O", "O", "O", "O", "O", "Ga", "Ga", "Cu", "Cu", "Cu", "Au", "Cu", "Cu", "Au", "Cu", "Cu", "Cu", "Cu", "Cu", "Cu", "Au", "Au", "Cu", "Cu", "Cu", "Cu", "Cu", "Cu", "Au", "Au", "Cu", "Cu", "Cu", "Cu"], "cartesian_positions_angstrom": [[0.488, 4.18, -16.698], [0.151, 0.452, -16.704], [2.805, 0.515, -16.671], [3.154, 4.148, -16.669], [1.562, 2.345, -15.453], [4.336, 2.262, -15.43], [4.692, 6.014, -15.384], [1.994, 5.946, -15.318], [5.607, 4.085, -14.072], [2.956, 3.892, -14.074], [2.994, 0.618, -14.025], [0.336, 0.59, -13.961], [2.522, 3.356, -12.241], [5.651, 5.411, -12.178], [3.281, 0.719, -11.997], [1.317, 0.812, -11.693], [1.743, 4.694, -11.219], [4.347, 6.248, -11.143], [3.848, 2.557, -11.121], [2.39, 6.456, -10.626], [0.233, 1.887, -10.503], [3.897, 4.383, -10.396], [2.895, 1.838, -9.644], [5.146, 6.614, -9.476], [1.2, 4.327, -9.459], [1.388, 2.537, -8.784], [1.692, 6.202, -8.76], [4.626, 4.644, -8.692], [4.295, 1.056, -8.66], [0.893, 0.713, -8.031], [4.826, 2.88, -7.966], [3.149, 5.461, -7.763], [5.805, 5.446, -7.227], [2.134, 2.912, -7.01], [3.534, 0.701, -6.965], [1.949, 4.674, -6.244], [1.635, 1.059, -6.242], [4.337, 6.204, -6.218], [4.014, 2.583, -6.217], [3.862, 4.35, -5.488], [2.432, 6.553, -5.492], [5.492, 1.814, -5.267], [2.828, 1.818, -4.725], [1.198, 4.341, -4.511], [5.108, 6.55, -4.501], [1.357, 2.582, -3.738], [4.298, 1.05, -3.738], [4.627, 4.682, -3.738], [1.687, 6.214, -3.738], [0.873, 0.713, -2.982], [4.781, 2.919, -2.982], [3.157, 5.448, -2.76], [5.819, 5.448, -2.225], [3.536, 0.713, -2.003], [2.119, 2.919, -2.003], [4.349, 6.214, -1.246], [1.965, 4.682, -1.246], [1.635, 1.05, -1.246], [4.019, 2.582, -1.246], [3.865, 4.345, -0.489], [2.449, 6.551, -0.489], [5.49, 1.816, -0.267], [2.827, 1.816, 0.267], [1.203, 4.345, 0.489], [5.111, 6.551, 0.489], [1.357, 2.582, 1.246], [4.298, 1.05, 1.246], [4.627, 4.682, 1.246], [1.687, 6.214, 1.246], [0.873, 0.713, 2.003], [4.781, 2.919, 2.003], [3.157, 5.448, 2.225], [0.494, 5.448, 2.76], [3.536, 0.713, 2.982], [2.119, 2.919, 2.982], [4.349, 6.214, 3.738], [1.965, 4.682, 3.738], [1.635, 1.05, 3.738], [4.019, 2.582, 3.738], [3.864, 4.346, 4.49], [2.443, 6.549, 4.476], [5.491, 1.822, 4.702], [2.829, 1.814, 5.241], [1.192, 4.349, 5.46], [5.106, 6.561, 5.469], [1.342, 2.581, 6.208], [1.668, 6.222, 6.213], [4.285, 1.058, 6.261], [4.622, 4.674, 6.246], [0.877, 0.715, 6.957], [4.781, 2.907, 7.003], [3.15, 5.461, 7.181], [5.817, 5.446, 7.738], [2.145, 2.903, 7.913], [3.563, 0.695, 8.004], [2.026, 4.661, 8.629], [1.678, 1.075, 8.668], [4.062, 2.564, 8.819], [4.37, 6.182, 8.792], [2.42, 6.593, 9.43], [3.836, 4.354, 9.478], [0.243, 1.845, 9.678], [2.807, 1.872, 10.252], [1.257, 4.432, 10.382], [5.01, 6.582, 10.546], [1.275, 2.706, 10.975], [1.474, 6.198, 11.002], [4.225, 4.769, 11.431], [3.704, 0.851, 11.685], [1.348, 0.792, 12.619], [5.091, 2.786, 13.109], [2.686, 5.851, 13.173], [2.505, 2.96, 13.205], [5.337, 6.254, 13.331], [3.299, 0.862, 14.371], [1.136, 4.456, 14.706], [3.888, 4.431, 14.692], [0.528, 0.871, 14.845], [4.956, 2.709, 16.071], [5.25, 6.277, 16.008], [2.304, 2.612, 15.961], [2.619, 6.322, 15.938], [0.815, 0.85, 17.379], [3.473, 0.841, 17.327], [1.144, 4.472, 17.336], [3.772, 4.496, 17.324], [2.29, 2.659, 18.696], [2.621, 6.293, 18.696], [4.944, 2.674, 18.72], [5.283, 6.29, 18.683], [3.44, 0.847, 20.021], [0.786, 0.838, 20.031], [3.76, 4.492, 20.027], [1.138, 4.476, 20.03]]}}], "run_times": ["structure search with the learned potential PET-MAD (134 atoms): 779 s on 16 vCPUs (AMD EPYC).", "r²SCAN relaxation in our DFT code (134 atoms): 415 s on 16 vCPUs (Intel Xeon).", "r²SCAN single point in our DFT code (134 atoms): 990 s on 16 vCPUs (Intel Xeon)."]}